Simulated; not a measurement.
{"formula": "NdUH2Br4", "space_group": "P-6m2", "property": "band gap", "method": {"name": "HSE06, without phonons or spin–orbit coupling", "program": "our DFT code", "known_error": "We have no test on such magnets, and in our tests on four magnetic dioxides of actinides HSE06 missed the measured gap by 0.3 eV on average."}, "notes": ["Whether the gap is direct is judged in the zone of the magnetic cell, which is 4 times as large as the crystal's primitive cell and folds its bands.", "Spin–orbit coupling, which is left out, splits the 5f bands of uranium, and may change this gap markedly.", "Real 4f levels can lie within the gap, and absorb light below it.", "HSE06 with spin–orbit coupling isn't set up here for magnets.", "The remaining notes are on the crystal's structure and ground state.", "Nd is calculated as trivalent, with its 4f electrons held in the core, so their moment and levels are left out. Its PAW file is pslibrary's, regenerated with an added f projector that was set by agreement with VASP.", "A partly filled 5f shell has several states in r²SCAN, and a calculation can end in one that is up to 0.1 eV per atom above the lowest, with another gap and another ranking of the magnetic orders.", "The ground state's moments on uranium are the spins alone, without the orbital moments that spin–orbit coupling brings. The real moments on uranium, and their order, may be quite different, or they may vanish.", "r²SCAN puts the filled 5f levels of uranium too high and the empty ones too low, so the real gap may be much wider than r²SCAN's, as it was by 1.5 to 2 eV in our tests of three dioxides. Spin–orbit coupling, which is left out, splits the 5f bands of uranium, and may change the band gap markedly.", "r²SCAN+rVV10 can choose the wrong magnetic order, or give one to a crystal that really has none."], "caution": "Some of these results are doubtful; see the notes after them.", "structure": {"cell": {"a": 3.974, "c": 14.024}, "sites": [["Nd", "1a", 0, 0, 0], ["U", "1b", 0, 0, 0.5], ["H", "1c", "1/3", "2/3", 0], ["H", "1f", "2/3", "1/3", 0.5], ["Br", "2h", "1/3", "2/3", 0.3601], ["Br", "2i", "2/3", "1/3", 0.1389]], "relaxed_in": "r²SCAN+rVV10", "starting_structure": "a calculated one from the Open Quantum Materials Database"}, "values": {"band_gap_eV": 2.22, "gap_type": "indirect", "least_direct_gap_eV": 2.25}, "ground_state": {"method": "r²SCAN+rVV10", "program": "our DFT code", "energy_above_hull_meV_per_atom": 0, "band_gap_eV": 1.06, "magnetic_order_without_4f_moments": "antiferromagnetic"}, "notes_on_the_results": {"notes": ["HSE06's state is the lower of two that were found with the d or f orbitals filled differently, by 4 meV per atom.", "The remaining notes are on the crystal's structure and ground state.", "A further run in VASP shows that spin–orbit coupling may open, close or invert a gap in the ground state."]}, "run_times": {"this_property": ["Our DFT code, HSE06 single point with band energies, 2 runs (32 atoms, 15 k-points, bands at 5 k-points, spin-polarised): 8.0 to 9.4 min each on 32 vCPUs (AMD EPYC).", "Our DFT code, PBEsol+U single point, 2 runs (32 atoms, 9 k-points, spin-polarised): 27 s to 2.7 min each on 4 vCPUs (AMD EPYC).", "Our DFT code, PBEsol+U search for the lowest filling of the orbitals (32 atoms, 9 k-points, spin-polarised, light settings): 2.8 min on 4 vCPUs (AMD EPYC).", "Together these used 9.6 vCPU-hours."]}}